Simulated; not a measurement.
{"formula": "MgZn2MnS4", "space_group": "I-42m", "property": "magnetic ground state among collinear orders", "method": {"name": "r²SCAN", "program": "dft", "known_error": "On insulators without a U in our tests, it told rightly whether a magnet has a net moment or is an antiferromagnet in 124 of 135, missed measured ordered moments by 0.4 μB on average, and gave an order to 9 of 22 that really have none. Its competing phases and elements may have used one too. Put on one zero, their energies agreed within 0.13 meV per atom in nine of ten, but about one magnetic run in fifty ended in another state."}, "notes": ["The moments are spins alone, and a site's is that within a sphere whose radius is about 0.4 of its atom's shortest bond."], "caution": "Some of these results are doubtful; see the notes after them.", "values": {"magnetic_order": "antiferromagnetic", "kind_of_order_is_decided_in_this_method": true, "net_moment_μB_per_formula_unit": 0.0, "site_moments_μB": {"Mn": [4.19, -4.19]}, "list_of_orders": [{"order": "the ground state's order (spins opposed in half of the Mn–Mn pairs at 5.49 Å and half at 6.77 Å)", "energy_meV_per_magnetic_atom": -4.4}, {"order": "spins opposed in all of the Mn–Mn pairs at 5.49 Å and half at 6.77 Å", "energy_meV_per_magnetic_atom": -3.5}, {"order": "spins opposed in none of the Mn–Mn pairs at 5.49 Å and all at 6.77 Å", "energy_meV_per_magnetic_atom": -2.7}, {"order": "parallel spins", "energy_meV_per_magnetic_atom": 0}]}, "structure": {"cell": {"a": 5.488, "c": 11.092}, "sites": [["Mg", "2a", 0, 0, 0], ["Zn", "4d", 0, 0.5, 0.25], ["Mn", "2b", 0, 0, 0.5], ["S", "8i", 0.2477, 0.2477, 0.3694]], "relaxed_in": "r²SCAN", "starting_structure": "a calculated one from the Alexandria database"}, "ground_state": {"method": "r²SCAN", "program": "dft", "energy_above_hull_meV_per_atom": 30}, "notes_on_the_results": {"notes": ["By their coarse meshes of k-points, the list's energies can be several meV off.", "Spins are opposed in half of the Mn–Mn pairs at 5.49 Å and in half at 6.77 Å. The spins form alternating (101) layers, 4.9 Å apart.", "This is the lowest state found from four collinear starts. The list's distances and energies, per Mn, are from rougher runs with fewer k-points, on the structure relaxed from parallel spins. With the full k-points, and relaxed only where that promised a gain, this state lies 4.3 meV per Mn below parallel spins. Relaxing this order promised next to no gain, so its structure is the one to which the parallel start relaxed.", "Without a U, the gap in r²SCAN of a compound with moments on an open d shell can be several times too narrow."]}}